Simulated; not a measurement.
{"formula": "Ag2In2GeS6", "space_group": "Cc", "property": "relaxed structure and formation energy", "method": {"name": "r²SCAN", "program": "dft", "known_error": "On compounds other than oxides and halides in our tests, it missed measured formation enthalpies by 0.06 eV per atom and volumes by 1.6% on average. Its competing phases and elements may have used any of our builds. Put on one zero, their energies agreed within 0.13 meV per atom in nine of ten, but about one magnetic run in fifty ended in another state."}, "notes": ["A learned potential took the relaxation's first steps, and DFT finished it. No distortion of lower symmetry was looked for, except any that an order of spins or orbitals brings, so the crystal may be unstable against one.", "The hull is built from a list of measured and predicted phases of these elements, in the same method. Most of those were relaxed by a learned potential and then loosely by DFT, which in a few left the potential's cell as it was.", "In our tests the cohesive energies of 22 transition metals missed by 0.4 eV per atom on average, and a compound carries its elements' errors in proportion.", "A label such as Ag1 counts that element's sites, in the structure's order.", "The relaxed crystal is itself among the listed phases, one from the Materials Project.", "r²SCAN puts Cu's and Ag's filled d levels too high, so such a compound's gap is typically 0.6 to 1.1 eV too narrow, and can close."], "caution": "Some of these results are doubtful; see the notes after them.", "values": {"formation_energy_eV_per_atom": -0.531, "energy_above_hull_meV_per_atom": 0, "cohesive_energy_eV_per_atom": 3.45, "band_gap_eV": 1.38, "gap_is_direct": true, "least_direct_gap_eV": 1.38, "density_g_per_cm3": 4.54, "volume_Å3_per_atom": 23.61, "magnetic_order": "none", "dimensions_of_bonding": 3, "is_polar": true, "nearest_neighbours_Å": {"Ge–S": 2.2, "In–S": 2.48, "Ag–S": 2.56}, "neighbours": {"Ag1 and Ag2": "4 S at 2.56 to 2.74 Å [AgS₄, with angles of 83 to 127°]", "In1 and In2": "4 S at 2.48 to 2.52 Å [InS₄, with angles of 92 to 117°]", "Ge": "4 S (3 at 2.20 and 1 at 2.21 Å) [GeS₄ tetrahedron, angles 107 to 116°]", "S1 and S5": "2 In at 2.49 to 2.50 Å and 2 Ag at 2.56 to 2.61 Å", "S2, S3, S4 and S6": "1 Ge at 2.20 to 2.21 Å, 1 In at 2.48 to 2.52 Å and 1 Ag at 2.60 to 2.74 Å"}, "shortest_distances_of_other_pairs_Å": {"In–Ge": 3.6, "Ag–Ge": 3.69, "Ag–Ag": 3.71, "In–In": 3.79, "Ag–In": 3.89}, "lowest_mixture_of_other_formulas": [{"formula": "AgInGeS4", "space_group": "I-4", "share_of_atoms": 0.636, "formation_energy_eV_per_atom": -0.506, "structure_is_from": "Alexandria"}, {"formula": "AgInS2", "space_group": "I-42d", "share_of_atoms": 0.364, "formation_energy_eV_per_atom": -0.576, "structure_is_from": "the Materials Project"}], "energy_above_that_mixture_meV_per_atom": 0}, "measured": ["Measured: band gap 1.96 eV (monoclinic).", "Measured: density 4.6604 g/cm³ (monoclinic, calculated from X-ray cell, X-ray diffraction).", "Measured: density 4.653 g/cm³ (monoclinic, calculated from X-ray cell).", "Measured: optical gap 2.0 eV (single crystal, 200 K)."], "structure": {"cell": {"a": 12.338, "b": 7.255, "c": 12.313, "beta": 109.51}, "sites": [["Ag", "4a", 0, 0.0888, 0], ["Ag", "4a", 0.1991, 0.2845, 0.6499], ["In", "4a", 0.0192, 0.4062, 0.3017], ["In", "4a", 0.3398, 0.0652, 0.9984], ["Ge", "4a", 0.2724, 0.235, 0.2431], ["S", "4a", 0.0085, 0.2613, 0.4812], ["S", "4a", 0.1985, 0.0065, 0.8007], ["S", "4a", 0.2005, 0.2579, 0.0542], ["S", "4a", 0.2207, 0.4841, 0.3175], ["S", "4a", 0.3929, 0.2243, 0.6142], ["S", "4a", 0.4608, 0.2405, 0.2961]], "relaxed_in": "r²SCAN", "before_relaxation": {"source": "a calculated one from the Materials Project", "space_group": "Cc", "cell": {"a": 12.427, "b": 7.389, "c": 12.413, "beta": 109.57}, "sites": [["Ag", "4a", 0, 0.0844, 0], ["Ag", "4a", 0.2024, 0.2908, 0.6549], ["In", "4a", 0.0176, 0.4075, 0.3032], ["In", "4a", 0.3384, 0.0615, 0.9975], ["Ge", "4a", 0.2716, 0.2317, 0.2421], ["S", "4a", 0.0091, 0.264, 0.4845], ["S", "4a", 0.1977, 0.0084, 0.7991], ["S", "4a", 0.1989, 0.253, 0.0529], ["S", "4a", 0.2201, 0.4786, 0.3174], ["S", "4a", 0.3926, 0.2239, 0.6148], ["S", "4a", 0.4607, 0.2392, 0.2975]]}}, "notes_on_the_results": {"notes": ["Through its 4 S, each Ag shares corners with 2 Ag (Ag–S–Ag 93 to 131°), 6 In and 2 Ge. Through its 4 S, each In shares corners with 6 Ag, 2 In (In–S–In 99 to 100°) and 2 Ge. Through its 4 S, Ge shares corners with 4 Ag and 4 In.", "The formation energy is relative to fcc Ag, tetragonal In, diamond Ge and orthorhombic S₈.", "Learned potentials relaxed some other structures of this formula and put them higher, and DFT didn't calculate them, so one may still be lower.", "No moments survive from a start with parallel spins.", "The band gap is direct, at Γ."]}, "run_times": {"relaxation_and_ground_state": ["The learned potential PET-MAD, first guess at the structure, which DFT may not use (22 atoms): 13 s on 4 vCPUs (Intel Xeon).", "r²SCAN single point, 2 runs (22 atoms): 15 s (24 k-points, spin-polarised) and 16 s (75 k-points) on 16 vCPUs (AMD EPYC).", "r²SCAN relaxation (22 atoms, 24 k-points, 5 steps): 15 s on 16 vCPUs (AMD EPYC).", "r²SCAN single point with band energies (22 atoms, 24 k-points, bands at 52 k-points): 21 s on 16 vCPUs (AMD EPYC).", "r²SCAN single point with band energies (22 atoms, 24 k-points, bands at 5 k-points): 31 s on 4 vCPUs (AMD EPYC).", "Together these used 21 vCPU-minutes."]}}